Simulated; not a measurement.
{"material": "amorphous As₇Ge₇Te₆₃S₂₃", "nominal_atomic_percent": {"As": 7.0, "Ge": 7.0, "S": 23.0, "Te": 63.0}, "how_its_cells_were_made": "A learned potential (a NEP) cooled 6 melts of about 100 atoms (starting temperature 1200 K) at 0.7 K/ps, under 0.3 GPa, and another, PET-MAD, annealed them. VASP, in r²SCAN+rVV10 without spin, then relaxed each glass's atoms and volume at 0 K. The melts were cooled under a load, which was chosen to bring six trial glasses near their measured densities. So fast a quench leaves more disorder than a real glass has, and the composition may really crystallise or unmix.", "caution": "Some of these results are doubtful; see the notes after them.", "cell": "Number 5 of 6. One cell's values scatter about the glass's.", "atoms_in_the_cell": {"As": 6, "Ge": 7, "S": 23, "Te": 62}, "structure": {"method": "A learned potential's quench, last relaxed in r²SCAN+rVV10 by our DFT code.", "cubic_cell_side_angstrom": 14.806, "positions_angstrom": {"As": [[12.72, 4.77, 1.41], [5.72, 5.5, 3.5], [10.59, 7.22, 0.17], [1.03, 1.5, 5.98], [3.35, 0.97, 11.75], [3.36, 7.47, 2.76]], "Ge": [[3.88, 0.87, 8.72], [0.07, 14.35, 1.69], [14.35, 2.17, 3.02], [6.11, 0.59, 0.92], [3.14, 14.12, 0.25], [8.28, 0.5, 2.94], [7.26, 3.0, 5.25]], "S": [[4.4, 6.94, 4.76], [1.99, 13.21, 2.01], [3.01, 14.18, 10.17], [4.86, 2.11, 10.28], [8.42, 7.62, 0.61], [8.0, 0.88, 5.14], [14.0, 0.07, 3.73], [6.77, 13.78, 2.35], [5.17, 14.68, 7.15], [10.37, 14.73, 2.45], [4.06, 5.43, 1.94], [5.3, 3.39, 4.25], [0.34, 1.67, 0.99], [7.59, 2.15, 1.58], [1.13, 3.08, 4.34], [6.98, 3.29, 7.45], [8.86, 4.32, 4.4], [11.0, 6.1, 2.13], [6.37, 14.8, 13.65], [12.36, 3.21, 3.03], [1.62, 14.44, 13.53], [3.99, 1.19, 1.22], [3.36, 5.92, 10.19]], "Te": [[5.07, 12.62, 14.13], [13.57, 9.53, 10.3], [13.32, 5.4, 10.01], [12.59, 8.34, 6.32], [11.26, 9.79, 0.59], [2.18, 6.39, 12.43], [12.26, 9.04, 3.48], [0.12, 5.71, 2.44], [3.39, 10.05, 14.59], [6.05, 5.55, 7.6], [5.12, 9.25, 1.89], [14.41, 10.71, 3.09], [2.45, 12.51, 5.17], [7.66, 7.59, 11.07], [11.26, 3.5, 13.3], [8.44, 0.62, 8.59], [0.13, 9.71, 6.98], [13.59, 5.5, 6.54], [5.76, 5.08, 13.91], [10.95, 9.09, 9.78], [9.67, 3.16, 11.14], [5.53, 8.94, 12.97], [0.17, 11.75, 13.63], [2.03, 7.4, 8.78], [1.15, 2.59, 11.32], [0.95, 7.4, 0.42], [13.05, 13.04, 0.43], [8.46, 11.06, 12.76], [6.15, 8.62, 8.73], [3.97, 0.11, 5.09], [6.82, 4.96, 11.34], [1.94, 9.75, 11.57], [2.33, 3.82, 13.5], [8.11, 8.49, 4.62], [11.01, 0.83, 9.87], [1.51, 5.96, 6.48], [2.49, 2.83, 7.71], [1.25, 9.02, 4.52], [11.37, 1.85, 6.47], [10.43, 14.65, 12.43], [13.54, 1.05, 11.97], [4.52, 10.43, 10.81], [12.61, 13.51, 6.52], [10.23, 4.62, 6.39], [8.99, 10.98, 1.83], [11.05, 12.0, 12.34], [13.94, 9.12, 13.17], [10.26, 12.6, 3.65], [13.82, 2.54, 7.55], [7.82, 11.48, 10.07], [10.75, 6.26, 9.81], [14.12, 13.36, 10.74], [7.34, 12.07, 6.64], [13.35, 5.38, 12.78], [9.62, 10.47, 6.34], [3.36, 11.4, 7.46], [10.86, 12.38, 8.29], [8.26, 7.2, 7.12], [7.91, 5.23, 0.75], [0.12, 13.6, 8.13], [6.98, 14.12, 10.4], [5.49, 10.05, 6.06]]}}, "density": {"method": "The volume that VASP's r²SCAN+rVV10 gave after the learned potential's quench.", "known_error": "It was about 4% under the measured density in 32 chalcogenide glasses and films.", "g_per_cm3": 4.91}, "thermal_conductivity": {"method": "Calculated by the harmonic theory of Allen and Feldman, in r²SCAN+rVV10 without spin, by our plane-wave PAW DFT code. That relaxed the cell's atoms again at its volume, to 0.003 eV/Å, and found its force constants by perturbation theory, at 300 eV and Γ. They were interpolated to 4×4×4 wavevectors, with the long-ranged forces of the Born charges. A mode's diffusivity sums its couplings to the others by the heat flux, and we gave that sum's delta function a Gaussian's standard deviation of 0.32 meV, which is four spacings of the lower half of the modes. The modes have Bose–Einstein statistics, and the structure is frozen at every temperature. Anharmonicity, the long free paths of sound waves, any electrons' heat and a film's interfaces are left out.", "known_error": "It usually reads low, and it failed its check on changes. For about 35 chalcogenide glasses and films at room temperature, it gave a median of about 0.75 of the measured value, and 0.6 to 1.15 for eight in ten. Most bulk selenides read about 0.7, as did Ge₂Sb₂Te₅, the best-measured film, while one laboratory's films and two Te-rich glasses mostly read high. It followed the changes among bulk Ge–Ga–Se glasses, but among like tellurides it did worse than assuming none. Other temperatures are unchecked, and many such glasses soften or crystallise below 600 K.", "at_300_k_w_per_m_k": 0.129, "along_x_y_and_z_at_300_k_w_per_m_k": [0.125, 0.138, 0.123], "by_temperature_w_per_m_k": {"100 K": 0.121, "150 K": 0.125, "200 K": 0.127, "250 K": 0.128, "300 K": 0.129, "400 K": 0.129, "500 K": 0.13, "600 K": 0.13}}, "dielectric_response": {"method": "Perturbation theory in r²SCAN+rVV10 by our DFT code, on one shifted k-point, with the ions' part from the harmonic modes at Γ. One soft mode can dominate that part in a cell.", "known_error": "These weren't checked against measurements, and defect levels in a quenched cell's gap can inflate them. In 99 chalcogenide cells the electronic constant was a median 6% above that of a method in VASP, and the static one 9%. In this cell, the program warned that the k-points may be too few for this response.", "electronic_dielectric_constant": 13.6, "static_dielectric_constant": 31.3, "mean_born_charges_e": {"As": 2.38, "Ge": 3.04, "S": -1.92, "Te": 0.14}}, "notes_on_the_results": {"caution": ["Some or all of this glass's cells have partly unmixed, into domains about as wide as a cell. So the values can depend on the cell's size, and needn't be a uniform glass's. "]}, "run_times": ["r²SCAN+rVV10 relaxation, perturbation theory with a field and Allen–Feldman sums in our DFT code (98 atoms): 1,230 s on 16 vCPUs (AMD EPYC)."]}